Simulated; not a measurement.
{"film": "amorphous In–Zn oxide (In:Zn = 5:1)", "defect": "one H in an oxygen vacancy", "method": "Plane-wave PAW DFT in VASP 6.6.1, with the potentials In_d, Ga_d_GW, Zn, O and H, at 450 eV, in a periodic amorphous cell of about 72 metal atoms, made self-consistent at the one k-point (¼, ¼, ¼). Each run begins with a rough one in PBEsol, which in a charged cell gives a BRMIX warning, as it starts from neutral atoms. Every run is a single point at a structure that r²SCAN relaxed in our DFT code, in a cell that a learned potential had quenched. A defect's structure is a minimum from a search about one site. It needn't be the lowest there, nor its charge the stable one. The cell has one defect for about 100 O, and a uniform background cancels any charge. Its O are matched to the perfect film's by the least movement, which also names any vacant site, and a distance from the defect is from the nearest of that site and its H. r²SCAN and LAK are meta-GGAs, and HSE06 is a screened hybrid. A quadrupole coupling, as NMR sees it, is C_Q = eQV_zz/h, where V_zz is the largest principal value in size of the electric field gradient at the nucleus, with the atoms at rest and no spin. η is that tensor's asymmetry, from 0 to 1, and near 1 the sign of C_Q means little. Q is 2.85783 for ²H, −25.58 for ¹⁷O, 772 for ¹¹⁵In, 107 for ⁷¹Ga and 122 for ⁶⁷Zn, in mb (Pyykkö, Mol. Phys. 116, 1328, 2018), the last good to 8%. The cores are frozen, so their polarisation is left out. The atoms described are any H, any hydroxyl's O, the nearest metal to any H on metal and, where electrons are trapped, the nearby metal or pair of metals whose spheres gain most s electrons in r²SCAN. Beside an H, those must also match the metals that hold the electrons in our DFT code. If that leaves no O or no metal, the most changed one is added, which is that within 4 Å whose 1s level the defect moves most, up or down. In, Ga and Zn count as bonded to O within 2.65, 2.35 and 2.5 Å, and to H within 2.45, 2.2 and 2.25, and H to O within 1.3.", "film's_making": "The film is modelled by 7 cubic, periodic and stoichiometric cells of 174 atoms, with no surface and no hydrogen of their own. A learned potential cooled each from a melt, at 30 K/ps from 1,900 to 700 K, at no pressure. Most compositions were cooled more slowly, but those like this one then tend to crystallise. 1 more of this film's cells was dropped for beginning to crystallise. r²SCAN relaxed the cells to zero pressure, though a cube keeps a shear stress of about 1 GPa, and aged them: it put a vacancy (neutral, and +2) or a proton at each O, or a hydride beside each metal atom, relaxed, undid that and relaxed again, and kept any form that was over 0.04 eV lower with no O–O or metal–metal bond. A wider search can still find lower ones. A sputtered or ALD film isn't made so, and its structure may differ.", "known_errors": "Against PySCF's r²SCAN with all electrons in 11 small molecules, the gradients at In, Ga and Zn were on average 10 to 12% too small with the usual potentials, and 2 to 4% with semicore ones, which free the next s and p shells. With either they were about 4% too small at O, and 3% too large at H. In four cells of amorphous InGaZnO₄, semicore potentials raised In's by 10%, Ga's by 9% and Zn's by 4%. No value here is corrected for that. In five defects' cells with the usual potentials, a cutoff of 600 eV or four k-points moved an element's in r²SCAN by under 1% on average. No larger cell was tried, and no second code has repeated a film.", "lab_check": "Against seven measured couplings of Zn, Ga and O in crystalline oxides and hydroxides, r²SCAN's median miss was 20%, which misses our bar of 15%, LAK's 20% and HSE06's 18%. r²SCAN's were 20 to 26% too small at three Ga, 43% at the one Zn, and up to 17% too large at three O. With semicore potentials, which we tried afterwards, its median miss was 18%. We found none at In or H, or in a film.", "series": "Quadrupole couplings: single H atoms in oxygen vacancies in amorphous In–Zn oxide (In:Zn = 5:1)", "cell": {"name": "cell 2, site 81", "atoms_with_no_defect": "In60 Zn12 O102", "side_Å": 13.31, "film's_density_g/cm³": 6.63}, "charge": "+1", "hydrogen_is": "H on metal", "metals_about_the_vacant_site_in_the_perfect_film": "In4", "atoms_within_4_Å_of_the_defect_or_described_below,_by_their_numbers_in_this_cell,_xyz_in_Å": "the vacant site: -1.28 3.91 0.23; H 173: 0.00 0.00 0.00; O 157: -2.64 4.71 -0.47; In 57: -1.31 0.93 0.99; In 30: 0.33 0.35 -1.92; In 4: 0.04 -1.92 0.56; In 41: -1.27 5.88 1.12; O 151: -0.87 2.05 -0.87; In 17: -1.57 3.72 -2.00; O 92: 0.28 -1.76 -1.58; In 45: 0.95 2.84 -0.10; O 98: -1.28 -0.97 1.95; O 152: 2.05 1.25 -1.00; O 85: 1.88 -1.24 1.40; In 40: -3.83 3.56 1.03; O 110: -2.50 2.21 2.12; O 134: 0.28 2.18 1.80; O 104: -2.69 4.92 2.45; Zn 67: -1.14 3.29 3.04; O 144: 0.71 4.14 -1.87; O 121: 0.29 6.34 -0.10; O 78: -0.20 5.00 2.98; O 131: -3.20 0.24 0.23; In 11: 3.30 0.26 0.52; O 168: -1.98 -2.76 -0.06; O 147: -2.99 -6.04 0.73; O 113: 2.52 4.03 0.44; O 96: -3.19 2.53 -2.80; In 24: -1.77 -2.61 -2.25; O 119: -0.32 1.15 -3.69; O 140: -2.60 -0.30 -2.88; In 10: -3.44 -1.66 0.98; O 162: -4.94 2.64 -0.74; In 58: 2.40 -2.24 -2.27", "nuclei": [{"nucleus": "²H of atom 173", "is": "an H on metal", "neighbours_(and_how_many_O_each_metal_has)": "In at 1.89 Å (5 O), In at 1.98 Å (5 O), In at 2.00 Å (5 O); nearest O at 2.39 and 2.39 Å", "C_Q_MHz": {"r²SCAN": -0.043, "LAK": -0.045, "HSE06": -0.044}, "η": {"r²SCAN": 0.41, "LAK": 0.41, "HSE06": 0.43}}, {"nucleus": "¹⁷O of atom 157", "is": "the most changed O within 4 Å", "neighbours_(and_how_many_O_each_metal_has)": "In at 2.12 Å (5 O), In at 2.23 Å (6 O), In at 2.40 Å (6 O), In at 2.43 Å (6 O)", "from_the_defect_Å": 1.73, "in_the_perfect_film": "In at 2.10 Å (6 O), In at 2.14 Å (6 O), In at 2.15 Å (5 O), In at 2.26 Å (6 O)", "moved_from_there_Å": 1.0, "in_the_perfect_film_in_r²SCAN": {"C_Q_MHz": 2.05, "η": 0.96}, "C_Q_MHz": {"r²SCAN": 1.4, "LAK": 1.34, "HSE06": 1.48}, "η": {"r²SCAN": 0.82, "LAK": 0.63, "HSE06": 0.96}}, {"nucleus": "¹¹⁵In of atom 57", "is": "the nearest metal to an H on metal", "neighbours": "O at 2.08, 2.13, 2.15, 2.18 and 2.21 Å; H at 1.89 Å; nearest metal Zn at 3.13 Å", "from_the_defect_Å": 1.89, "in_the_perfect_film": "O at 2.06, 2.09, 2.10, 2.14 and 2.16 Å; nearest metal Zn at 3.06 Å", "moved_from_there_Å": 0.15, "in_the_perfect_film_in_r²SCAN": {"C_Q_MHz": -58, "η": 0.2}, "C_Q_MHz": {"r²SCAN": 145, "LAK": 143, "HSE06": 151}, "η": {"r²SCAN": 0.63, "LAK": 0.66, "HSE06": 0.59}}], "other_atoms_within_4_Å": {"columns": "the atom (and its neighbours), its distance from the defect in Å, C_Q in MHz in the perfect film in r²SCAN, the same here in r²SCAN, LAK and HSE06, and η here in r²SCAN", "rows": ["In 30 (5 O and 1 H, was 5 O) 1.98 144 228 225 240 0.98", "In 4 (5 O and 1 H, was 5 O) 2.00 88 -61 -61 -64 0.88", "In 41 (6 O) 2.16 220 -309 -308 -331 0.37", "O 151 (In4, was In3) 2.20 -1.87 -0.66 0.57 -0.79 0.94", "In 17 (5 O) 2.26 242 -196 -195 -208 0.25", "O 92 (In4) 2.39 -1.05 2.43 2.34 2.52 0.41", "In 45 (5 O, was 6 O) 2.50 -209 -235 -232 -249 0.95", "O 98 (In4, was In3) 2.53 4.94 3.07 2.80 3.23 0.46", "O 152 (In3Zn) 2.61 -1.47 -1.42 -1.30 -1.57 0.63", "O 85 (In3Zn) 2.65 -1.82 -1.89 -1.75 -2.05 0.85", "In 40 (6 O) 2.69 -138 120 119 129 0.97", "O 110 (In3Zn) 2.81 -1.68 -1.43 -1.44 -1.48 0.93", "O 134 (In3Zn) 2.81 2.46 -2.34 -2.20 2.53 0.98", "O 104 (In3Zn) 2.82 -2.04 -1.93 -1.80 -2.04 0.90", "Zn 67 (5 O) 2.87 21.4 24.7 25.4 25.1 0.95", "O 144 (In3Zn) 2.91 5.21 5.11 4.76 5.37 0.21", "O 121 (In3) 2.91 5.38 6.12 5.62 6.47 0.75", "O 78 (In3Zn) 3.14 2.45 2.52 2.46 2.58 0.47", "O 131 (In3) 3.21 5.23 4.78 4.43 5.08 0.41", "In 11 (6 O) 3.35 193 175 173 185 0.85", "O 168 (In4) 3.40 -2.99 -2.93 -2.79 -3.05 0.93", "O 147 (In4) 3.80 -2.43 -2.35 -2.06 -2.54 0.16", "O 113 (In3) 3.81 5.38 5.43 4.99 5.74 0.35", "O 96 (In4) 3.84 1.46 2.30 2.10 2.42 0.55", "In 24 (6 O) 3.87 226 -218 -214 -231 0.99", "O 119 (In3Zn) 3.88 -2.41 2.52 2.33 -2.66 0.97", "O 140 (In3Zn) 3.89 2.23 1.82 1.75 1.98 0.66", "In 10 (6 O, was 5 O) 3.95 289 252 249 264 0.20", "O 162 (In4) 3.99 2.83 1.51 1.45 1.58 0.28", "In 58 (6 O) 3.99 142 -103 -102 -109 0.85"]}, "run_times": ["r²SCAN ground state, with core levels and field gradients, in VASP, 2 runs (174 atoms): 447 to 627 s each on 16 vCPUs (AMD EPYC).", "LAK ground state, with core levels and field gradients, in VASP (174 atoms): 1,077 s on 16 vCPUs (AMD EPYC).", "HSE06 ground state, with core levels and field gradients, in VASP (174 atoms): 2,765 s on 16 vCPUs (Intel Xeon)."]}